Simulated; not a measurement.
{"formula": "RbNaReBr6", "space_group": "P-31c", "property": "refractive index and optical absorption", "method": {"name": "r²SCAN+rVV10 by independent particles, moved to HSE06's gap, without excitons, local fields, phonons or spin–orbit coupling", "program": "dft", "known_error": "We have no test on magnets, and in our tests on 54 other crystals with direct gaps over 1.2 eV, it missed the refractive index measured below the gap by 3% on average."}, "notes": ["In a magnet one shift for all transitions is crude, and those within an ion's own shell, which colour many such crystals, are missing. If p, d or f levels of Re form a band edge, spin–orbit coupling mixes them, which can brighten a weak or forbidden transition, though not one that parity forbids.", "Spin–orbit coupling, which is left out, may change the gap and this spectrum.", "The onsets share the error of HSE06's gap. In our one test on a magnet of a 4d or 5d metal HSE06's gap was about 2 eV wider than the measured one, and in 44 magnetic insulators of 3d metals it missed by 0.7 eV on average.", "The remaining notes are on the crystal's structure and ground state.", "Without a U, the gap in r²SCAN+rVV10 of a compound with moments on an open d shell can be several times too narrow.", "With spin–orbit coupling a gap in r²SCAN+rVV10 is usually too narrow, so it needn't be nearer the real one than the gap without.", "The magnetic orders were compared without spin–orbit coupling, which is strong on Re, and can change which is lowest.", "r²SCAN+rVV10 can choose the wrong magnetic order, or give one to a crystal that really has none."], "caution": "Some of these results are doubtful; see the notes after them.", "values": {"refractive_index_at_long_wavelengths": 1.85, "electronic_permittivity": 3.42, "refractive_index_at_589_nm": 1.92, "refractive_index_at_589_nm_by_polarisation": {"across c": 1.92, "along c": 1.91}, "birefringence_at_long_wavelengths": 0.006, "birefringence_at_589_nm": 0.012, "abbe_number": 14, "onset_of_direct_absorption_at_1_per_μm_eV": 3.06, "onset_above_band_gap_eV": 0.13, "onset_of_direct_absorption_at_10_per_μm_eV": 3.17, "direct_absorption_at_589_nm_per_μm": 0, "efficiency_of_an_ideal_solar_cell_0.5_μm_thick_by_direct_absorption_percent": 2.5}, "structure": {"cell": {"a": 7.188, "c": 13.988}, "sites": [["Rb", "2b", 0, 0, 0], ["Na", "2c", "1/3", "2/3", 0.25], ["Re", "2d", "2/3", "1/3", 0.25], ["Br", "12i", 0.0414, 0.3902, 0.6446]], "relaxed_in": "r²SCAN+rVV10", "starting_structure": "a calculated one from the Alexandria database"}, "ground_state": {"method": "r²SCAN+rVV10", "program": "dft", "energy_above_hull_meV_per_atom": 70, "magnetic_order": "antiferromagnetic"}, "notes_on_the_results": {"notes": ["Every transition is moved up by 0.99 eV, which makes the least direct gap 2.97 eV, as in HSE06. The band gap in HSE06 is 2.93 eV, and without phonons nothing is absorbed between the two.", "The transition across r²SCAN+rVV10's least direct gap is forbidden or nearly so: its Kane energy 2|p|²/m is under 0.01 eV. The first transition at that point whose mean Kane energy is 1 eV or more lies 1.07 eV higher.", "The polarisations' onsets lie close together: their spread, from where one reaches 1 per μm to where all do, is 0.02 eV.", "Up to 10 eV, the mean ε₂, smoothed by 0.1 eV, has 5 peaks, of which the lowest in energy and the most prominent are 0.55 at 3.2 eV, 4.6 at 4.4 eV, 2.6 at 5.9 eV and 4.6 at 7.0 eV.", "Sunlight (AM1.5G) offers 2.2 mA/cm² above the band gap of 2.93 eV, of which a film 500 nm thick on a mirror, with no reflection at its front, absorbs 1.0. With only the radiative loss of a perfect absorber with that gap, a film's efficiency would be 2.5%.", "The order of its spins splits polarisations that the given structure makes alike, so the spread of the onsets is unsure, and the birefringence may owe something to that order.", "The remaining notes are on the crystal's structure and ground state.", "The ground state's band edges weren't searched for again with spin–orbit coupling, so its gap with that may be too wide."]}, "run_times": {"this_property": ["HSE06 single point with band energies (36 atoms, 4 k-points, bands at 6 k-points, spin-polarised): 2.1 min on 32 vCPUs (Intel Xeon).", "r²SCAN+rVV10 single point with independent-particle optics (36 atoms, 54 k-points, 382 bands, k·p interpolation between the k-points, spin-polarised): 6.5 min on 16 vCPUs (Intel Xeon).", "r²SCAN+rVV10 single point with independent-particle optics (36 atoms, 54 k-points, 1 k-point for the optics, 92 empty bands, spin-polarised): 3.7 min on 16 vCPUs (Intel Xeon).", "Together these used 3.9 vCPU-hours."]}}